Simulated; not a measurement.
{"formula": "YbIn3", "space_group": "Pm-3m", "property": "sound speeds, the Debye temperature, and rough estimates of the thermal conductivity", "method": {"name": "Christoffel's equation for sound, starting from the crystal as relaxed in LAK", "program": "VASP 6.6.1", "run_in": "LAK", "by_quantity": ["Debye temperature, longitudinal speed of sound, transverse speed of sound: LAK, from the elastic constants"], "in_general": "The elastic constants, from strained cells in the ground state's own method, give the speeds and the Debye temperature. Cahill's model gives the conductivity of a glass, and Slack's formula a rough one for the crystal, with no scattering calculated and the anharmonicity guessed from Poisson's ratio. In our test on 51 measured crystals, with r²SCAN's elastic constants, Slack's was typically off by a factor of 2.6, either way. The ground state's own program gives the stresses. Our own scripts fit the elastic constants to them, and apply the published formulas."}, "values": {"longitudinal_sound_speed_of_a_polycrystal_in_km/s": 3.28, "shear_sound_speed_of_a_polycrystal_in_km/s": 1.94, "Debye_mean_of_the_sound_speeds_in_km/s": 2.15, "highest_sound_speed_in_any_direction_in_km/s": 3.35, "lowest_sound_speed_in_any_direction_in_km/s": 1.82, "acoustic_impedance_of_a_polycrystal_in_MRayl": 27.1, "Debye_temperature_from_the_elastic_constants_in_K": 216, "least_lattice_thermal_conductivity_at_300_K_by_Cahill's_model_in_W/(m_K)": 0.44, "lattice_thermal_conductivity_at_300_K_by_Slack's_formula_in_W/(m_K)": null}, "structure": {"cell": {"a": 4.701}, "sites": [["Yb", "1a", 0, 0, 0], ["In", "3c", 0, 0.5, 0.5]], "relaxed_in": "LAK", "starting_structure": "a measured one from the Crystallography Open Database"}, "notes_on_the_results": {"notes": ["Sound, from the elastic constants by VASP's LAK: in a polycrystal 3.28 km/s lengthwise and 1.94 in shear, from a bulk modulus of 47.6 GPa, a shear modulus of 31.1 GPa and a density of 8.27 g/cm³. Its acoustic impedance is 27.1 MRayl.", "The three waves' speeds in km/s are 3.19, 2.03 and 2.03 along a. Over all directions they range from 1.82 to 3.35.", "Debye temperature: 216 K, from a mean speed of 2.15 km/s, which is over the single crystal's directions and weights the slowest waves most.", "Cahill's model gives 0.44 W/(m K) at 300 K for the conductivity that its lattice would have as a glass, which is roughly the least that it could have.", "In LAK it is a metal, whose electrons carry and scatter heat, so Slack's estimate is left out."]}, "run_times": {"this_calculation": ["The learned potential PET-OMat, finite-difference Hessian to precondition DFT's relaxation, 2 runs (4 atoms): 2 s each on 4 vCPUs (Intel Xeon).", "VASP, LAK relaxation in a fixed cell for the elastic constants, 2 runs (4 atoms, 16×16×16 k-mesh, 1 step): 12 to 58 min each on 32 vCPUs.", "Together these used 38 vCPU-hours."]}}